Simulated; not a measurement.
{"formula": "Mn3Fe2Nb(PO4)6", "space_group": "P1", "property": "altermagnetism and spin splitting", "method": {"name": "r²SCAN+U (U = 1.7 eV on Mn and 2.5 eV on Fe)", "program": "dft", "known_error": "Its classing of a given order agreed with a second analysis for all 137 antiferromagnets in our tests, so it is as sure as the calculated order and structure."}, "notes": ["The remaining notes are on the crystal's structure and ground state.", "In our tests on oxides, the gap in r²SCAN with a U missed measured ones by 0.5 eV on average, and was about as often too wide as too narrow.", "r²SCAN+U can choose the wrong magnetic order, or give one to a crystal that really has none.", "With a U, an order of the d orbitals can distort a crystal far more than it really does."], "caution": "The crystal's structure or ground state is in some doubt; see the notes after the results.", "structure": {"cell": {"a": 8.238, "b": 8.514, "c": 8.633, "alpha": 60.82, "beta": 62.09, "gamma": 89.42}, "sites": [["Mn", "1a", 0, 0, 0], ["Mn", "1a", 0.1359, 0.6974, 0.5899], ["Mn", "1a", 0.5053, 0.4986, 0.9981], ["Fe", "1a", 0.0858, 0.378, 0.2552], ["Fe", "1a", 0.5721, 0.851, 0.2904], ["Nb", "1a", 0.6398, 0.211, 0.5767], ["P", "1a", 0.2921, 0.3951, 0.504], ["P", "1a", 0.317, 0.8092, 0.788], ["P", "1a", 0.3285, 0.1098, 0.074], ["P", "1a", 0.8146, 0.8793, 0.8067], ["P", "1a", 0.8187, 0.6064, 0.501], ["P", "1a", 0.8256, 0.3082, 0.0838], ["O", "1a", 0.0029, 0.4599, 0.8916], ["O", "1a", 0.0135, 0.6678, 0.4638], ["O", "1a", 0.126, 0.247, 0.7119], ["O", "1a", 0.1401, 0.0397, 0.107], ["O", "1a", 0.1425, 0.855, 0.9058], ["O", "1a", 0.2742, 0.4175, 0.3264], ["O", "1a", 0.3131, 0.6186, 0.9536], ["O", "1a", 0.3152, 0.2786, 0.0975], ["O", "1a", 0.3303, 0.5883, 0.4761], ["O", "1a", 0.3325, 0.7979, 0.6092], ["O", "1a", 0.3804, 0.962, 0.2192], ["O", "1a", 0.4829, 0.3412, 0.48], ["O", "1a", 0.4908, 0.1789, 0.8432], ["O", "1a", 0.4994, 0.9677, 0.6732], ["O", "1a", 0.6303, 0.7305, 0.923], ["O", "1a", 0.6368, 0.351, 0.117], ["O", "1a", 0.6545, 0.5326, 0.7176], ["O", "1a", 0.7833, 0.7581, 0.338], ["O", "1a", 0.8072, 0.1153, 0.1086], ["O", "1a", 0.8084, 0.9013, 0.9765], ["O", "1a", 0.8153, 0.0748, 0.6454], ["O", "1a", 0.8344, 0.4402, 0.4615], ["O", "1a", 0.8384, 0.2758, 0.2761], ["O", "1a", 0.9925, 0.8439, 0.6769]], "relaxed_in": "r²SCAN+U (U = 1.7 eV on Mn and 2.5 eV on Fe)", "starting_structure": "a calculated one from the Materials Project"}, "values": {"is_altermagnet": false, "largest_spin_moment_within_a_sphere_μB": 3.45}, "ground_state": {"method": "r²SCAN+U", "program": "dft", "energy_above_hull_meV_per_atom": 65, "magnetic_order": "antiferromagnetic"}, "notes_on_the_results": {"notes": ["In the calculated order, spins are parallel out to 3.07 Å, and opposed in all of the Mn2–Mn3 pairs at 4.42 Å and in all of the Fe1–Mn2 pairs at 4.81 Å. An element's sites are numbered as they come in the structure. The real crystal's pattern can be another.", "It isn't an altermagnet, since a translation takes one spin's atoms to the other's, which makes the two spins' bands the same at every k-point. None of the orders that were searched is one.", "The remaining notes are on the crystal's structure and ground state.", "The crystal's relaxation began in space group R3 with 36 atoms in the primitive cell, and didn't keep that symmetry."]}}